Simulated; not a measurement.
{"material": "amorphous SiO₂", "defect": "Ge in place of Si", "method": "These results are calculated by density functional theory, in the hybrid HSE06 unless a key names another functional. The film is modelled by 6 periodic cells, with no surface, which were chosen from 12 for a low energy, a wide gap and few dangling bonds. First the learned potential PET-MAD-S 1.6 quenched them from the melt at about 80 K/ps, with springs to keep hot anions from pairing. r²SCAN then aged each by keeping whichever of over 100 local disturbances lowered it, and r²SCAN+rVV10 relaxed it to zero stress. Plain r²SCAN then relaxed its atoms once more. Each site is a random Si atom of a cell. The film only relaxes about the defect, and isn't melted or annealed with it, so an impurity that was there during growth may be bonded otherwise. Our plane-wave PAW DFT code relaxed each charge at fixed volume and spin, first in r²SCAN (500 eV) from distorted starts and from the neighbouring charges' structures, and then in HSE06 (450 eV) from the best of those, at the k-point (¼, ¼, ¼), with Γ too for the band edges. Spin–orbit coupling and zero-point motion are left out. Charged cells have Kumagai and Oba's correction, and vertical levels that of Gake et al., both in our own code, with the film's dielectric constants from perturbation theory in r²SCAN, at Γ in one to three of its cells.", "known_error": "In our tests, mostly on vacancies, H and main-group guests in oxides and nitrides, a site's thermodynamic level in HSE06 moved by 0.05 eV in VASP at the same structures (root mean square), by 0.2 in a cell four times as large, and by 0.2 with 60% more starts, which moved a mean of six sites by 0.1. Most hardly moved, and a few by 1 eV or more. Those starts moved HSE06's vertical levels by 0.4 eV, and formation energies in both HSE06 and r²SCAN by 0.2, apart from two sites in Si₃N₄. Where we compared them, HSE06's gaps of such cells lay from about 1.5 eV under measured ones (SiO₂ and AlN) to about 1 over (Nb₂O₅), so whether a level near an edge is in a real film's gap isn't settled.", "check_against_measurements": "In HSE06, eleven vertical levels in amorphous oxides were 0.9 eV from measured absorption, photoemission and detrapping energies (root mean square), which misses our bar of 0.6, though an absorption also has the attraction that these leave out. The error in a change was 1.2 eV, against 2.1 for predicting none. HSE06's thermodynamic levels in two silicate glasses failed against redox potentials in melts: under 80% of pairs were in order, and changes were worse than predicting none. A melt compensates each charge and these cells don't, and the errors follow the defect's charge, by about 1 eV for each unit.", "warnings": ["Some of these results are doubtful; see the notes after them."], "definitions": "A level is the Fermi level at which two relaxed charges are equal in energy, whatever barrier lies between them. A vertical level keeps the atoms of its first charge, and has no attraction between electron and hole. Each method's edges are its own highest filled and lowest empty levels of the same cell with nothing added. They can be tail states, and they and the film's own traps can lie on the miscoordinated atoms that a fast quench leaves. U is the level at which a charge gains an electron less that at which it loses one. It is given only at sites where every carrier is on or beside the defect, and the spin on the Ge changes in both steps with no bond between anions made or broken, so its mean needn't be the difference of the mean levels. A carrier counts as spread if under about half of it lies in a sphere of 15 atoms' volume. So small a cell can't hold a shallow, hydrogen-like state. A state with no unpaired electron is spin-restricted. Each method has its own state of each charge, which is the lowest that it found, except that one with a spread carrier has to be 0.7 eV lower to count, and one with a carrier trapped elsewhere 0.5 eV. Charges that weren't tried can be lower, as the film itself can trap further carriers. A bond is any contact within 0.45 Å of the covalent radii's sum that no third atom bridges at over 80°. Formation energies have the Fermi level at the method's own valence edge, and exchange atoms with Ge and Si. They leave out what the glass itself gained, where undoing the defect shows a gain. If the Ge held all the change, its formal valence would be the charge plus 4. An atom's spin or share is that in its Voronoi cell.", "charges_tried": ["+1", "0", "−1", "−2"], "site": "6 of 6", "place_angstrom": [-0.3, 0.79, 10.53], "bonds_of_the_Si_that_was_there_in_r2scan": "O at 1.60, O at 1.61, O at 1.61, O at 1.61 Å", "the_host_cells_atoms_by_number_of_bonds_in_r2scan": {"O": {"2": 72}, "Si": {"4": 36}}, "structure_before_relaxing_made_from_the_r2scan_host": {"lattice_angstrom": [[11.895, -0.315, -0.535], [-0.315, 11.763, -0.245], [-0.535, -0.245, 11.568]], "positions_angstrom": {"O1": [7.01, 2.31, 7.44], "O2": [3.79, 7.68, 5.48], "O3": [6.27, 6.72, 5.61], "O4": [5.13, 6.77, 0.76], "O5": [3.93, 9.84, 2.13], "O6": [6.2, 2.15, 0.77], "O7": [4.77, 0.91, 2.58], "O8": [8.99, 0.63, 6.83], "O9": [10.83, 5.07, 5.82], "O10": [11.4, 1.51, 8.77], "O11": [4.18, 3.23, 3.4], "O12": [0.66, 2.2, 5.0], "O13": [10.05, 10.08, 6.47], "O14": [0.04, 6.63, 8.41], "O15": [2.13, 10.5, 0.28], "O16": [8.41, 5.44, 6.81], "O17": [2.08, 1.24, 6.97], "O18": [3.14, 10.77, 6.29], "O19": [2.69, 3.73, 0.5], "O20": [10.22, 3.77, 8.01], "O21": [8.09, 3.7, -0.16], "O22": [11.34, 9.87, 0.41], "O23": [8.19, 1.07, -0.55], "O24": [7.39, 6.51, 1.95], "O25": [7.14, 1.1, 5.07], "O26": [2.71, 5.65, 10.67], "O27": [1.07, 5.8, 0.58], "O28": [11.13, 7.71, 5.82], "O29": [10.66, 0.18, 4.89], "O30": [2.34, 1.82, 2.39], "O31": [4.39, 5.68, 4.0], "O32": [10.57, 6.44, 10.13], "O33": [2.72, 7.92, 7.86], "O34": [10.15, 0.17, 10.63], "O35": [3.76, 1.35, 0.21], "O36": [8.92, 3.07, 5.81], "O37": [5.31, 3.92, 5.64], "O38": [3.78, 5.61, 7.1], "O39": [8.96, 4.37, 2.26], "O40": [5.44, 11.28, 0.52], "O41": [9.53, -0.34, 1.28], "O42": [0.64, 4.11, 9.96], "O43": [2.88, 8.02, 0.55], "O44": [6.59, 4.36, 3.34], "O45": [10.07, 8.13, 8.19], "O46": [5.7, 10.63, 5.77], "O47": [10.46, 4.79, 0.2], "O48": [4.04, 7.93, 10.1], "O49": [5.84, 2.22, 9.77], "O50": [2.49, 10.02, 9.41], "O51": [0.55, 3.34, 7.46], "O52": [8.44, 6.0, 4.28], "O53": [2.68, 3.6, 5.96], "O54": [6.37, 9.0, 1.28], "O55": [4.45, 3.1, 7.88], "O56": [3.46, 1.0, 4.77], "O57": [0.42, 8.62, 10.13], "O58": [10.0, 2.28, 0.91], "O59": [5.52, 7.82, 3.32], "O60": [1.1, 1.72, 0.12], "O61": [11.25, 7.17, 1.14], "O62": [8.12, 10.59, 4.76], "O63": [6.15, 10.86, 3.13], "O64": [8.51, 7.96, 6.07], "O65": [1.36, 9.08, 2.39], "O66": [5.13, 0.51, 7.88], "O67": [4.7, 9.65, 8.07], "O68": [0.16, 11.23, 9.79], "O69": [-0.16, 0.5, 3.05], "O70": [0.94, 11.39, 4.85], "O71": [10.65, 9.41, 2.6], "O72": [1.41, 6.48, 6.14], "Si73": [6.69, 2.12, 11.11], "Si74": [2.58, 0.16, 5.86], "Si75": [11.22, 7.31, 8.96], "Si76": [-0.22, 8.99, 2.05], "Si77": [2.59, 9.38, 1.37], "Si78": [11.45, 6.03, 0.0], "Si79": [4.05, 4.07, 6.67], "Si80": [5.48, 10.26, 1.8], "Si81": [9.93, 8.48, 6.62], "Si82": [5.12, 0.99, 1.01], "Si83": [1.14, 10.05, 10.3], "Si84": [6.65, 11.24, 4.6], "Si85": [9.39, 3.79, 0.82], "Si86": [8.01, 1.81, 6.27], "Si87": [10.57, 10.74, 1.59], "Si88": [7.88, 6.53, 5.71], "Si89": [9.61, 0.86, 0.18], "Si90": [4.62, 10.83, 6.95], "Si91": [1.51, 4.69, 11.2], "Si92": [9.32, 11.23, 5.64], "Si93": [5.01, 7.03, 4.63], "Si94": [6.11, 7.49, 1.82], "Si95": [2.91, 6.91, 6.63], "Si96": [7.85, 5.31, 2.94], "Si97": [2.47, 2.16, 0.8], "Si98": [-0.25, 3.35, 8.85], "Si99": [0.13, 0.71, 4.62], "Si100": [1.46, 2.62, 6.36], "Si101": [9.59, 4.33, 6.61], "Si102": [5.17, 4.27, 4.07], "Si103": [5.61, 2.02, 8.21], "Si104": [3.52, 8.88, 8.88], "Si105": [3.64, 1.73, 3.36], "Si106": [3.45, 6.96, 11.27], "Si107": [-0.07, 6.61, 6.78], "Ge108": [-0.3, 0.79, 10.53]}}, "gap_in_hse06_ev": 7.48, "gap_in_r2scan_ev": 6.37, "levels": [{"charges": "+1/0", "above_valence_edge_in_hse06_ev": -0.04, "below_conduction_edge_in_hse06_ev": 7.52, "notes_on_hse06": ["Here it lies below the valence edge, so charge +1 is at best metastable.", "Here a carrier lies mainly on the film's atoms beyond the defect's first neighbours at charge +1, in a trap that the film has anyway or that the defect made."]}, {"charges": "0/−1", "above_valence_edge_in_hse06_ev": 6.87, "below_conduction_edge_in_hse06_ev": 0.61, "above_valence_edge_in_r2scan_ev": 5.84}, {"charges": "−1/−2", "above_valence_edge_in_hse06_ev": 6.83, "below_conduction_edge_in_hse06_ev": 0.66, "above_valence_edge_in_r2scan_ev": 5.88}, {"charges": "0/−2", "above_valence_edge_in_hse06_ev": 6.85, "below_conduction_edge_in_hse06_ev": 0.63, "above_valence_edge_in_r2scan_ev": 5.86}], "vertical_levels": [{"from_charge": "−1", "to_charge": "0", "above_valence_edge_in_hse06_ev": 4.06, "below_conduction_edge_in_hse06_ev": 3.43}, {"from_charge": "−1", "to_charge": "−2", "above_valence_edge_in_hse06_ev": 8.58, "below_conduction_edge_in_hse06_ev": -1.1, "notes_on_hse06": ["Here it lies within the conduction band."]}, {"from_charge": "−2", "to_charge": "−1", "above_valence_edge_in_hse06_ev": 4.98, "below_conduction_edge_in_hse06_ev": 2.51}], "u_by_charge_in_hse06_ev": {"−1": -0.05}, "states_in_hse06": [{"charge": "+1", "unpaired_electrons": 1, "carriers": "some trapped elsewhere in the film", "correction_included_in_hse06_ev": 0.49, "bonds_of_the_added_Ge": "O at 1.71, O at 1.72, O at 1.72, O at 1.73 Å", "atoms_with_most_spin": [{"atom": "O22", "spin": 0.44, "from_the_added_atom_angstrom": 3.5, "bonds": "Si at 1.73, Si at 1.74 Å"}, {"atom": "O15", "spin": 0.42, "from_the_added_atom_angstrom": 3.6, "bonds": "Si at 1.70, Si at 1.70 Å"}], "other_minima": [{"uncorrected_energy_over_this_in_hse06_ev": 0.46, "unpaired_electrons": 1}], "unpaired_electrons_tried_in_either_method": [1], "starts": {"HSE06": 3, "r²SCAN": 9}, "largest_force_ev_per_angstrom": 0.034, "relaxed_positions_of_atoms_that_moved_over_0.15_angstrom": {"O6": [6.05, 2.17, 0.74], "O10": [11.46, 1.54, 8.58], "O15": [1.86, 10.39, 0.39], "O22": [11.62, 9.85, 0.43], "O23": [8.09, 1.02, -0.37], "O34": [9.96, 0.16, 10.47], "O35": [3.64, 1.24, 0.25], "O41": [9.71, -0.41, 1.22], "O48": [4.14, 7.8, 10.05], "O50": [2.55, 9.87, 9.64], "O51": [0.65, 3.5, 7.44], "O60": [0.99, 1.66, 0.26], "O65": [1.42, 8.87, 2.46], "O69": [-0.02, 0.46, 3.11], "Si76": [-0.15, 8.85, 2.08], "Si87": [10.72, 10.77, 1.61]}}, {"charge": "0", "unpaired_electrons": 0, "lowest_of_the_charges_tried_at_fermi_levels": "below 6.85 eV", "formation_energy_in_r2scan_ev": 4.0, "bonds_of_the_added_Ge": "O at 1.72, O at 1.72, O at 1.72, O at 1.72 Å", "unpaired_electrons_tried_in_either_method": [0], "starts": {"HSE06": 1, "r²SCAN": 7}, "largest_force_ev_per_angstrom": 0.013, "relaxed_positions_of_atoms_that_moved_over_0.15_angstrom": {"O6": [6.05, 2.16, 0.75], "O23": [8.09, 1.05, -0.41], "O34": [9.97, 0.11, 10.59], "O60": [0.98, 1.75, 0.27]}}, {"charge": "−1", "unpaired_electrons": 1, "carriers": "on or beside the defect", "formation_energy_in_r2scan_ev": 9.85, "correction_included_in_hse06_ev": 0.36, "bonds_of_the_added_Ge": "O at 1.79, O at 1.83, O at 1.87, O at 1.89 Å", "atoms_with_most_spin": [{"atom": "Ge108", "spin": 0.52}, {"atom": "O68", "spin": 0.18, "from_the_added_atom_angstrom": 1.9, "bonds": "Si at 1.58, Ge at 1.89 Å"}, {"atom": "O34", "spin": 0.15, "from_the_added_atom_angstrom": 1.9, "bonds": "Si at 1.57, Ge at 1.87 Å"}], "unpaired_electrons_tried_in_either_method": [1], "starts": {"HSE06": 1, "r²SCAN": 10}, "largest_force_ev_per_angstrom": 0.024, "relaxed_positions_of_atoms_that_moved_over_0.15_angstrom": {"O6": [5.78, 2.27, 0.67], "O7": [4.63, 0.85, 2.56], "O10": [11.48, 1.49, 8.63], "O19": [2.46, 3.57, 0.48], "O21": [7.92, 3.75, 0.07], "O23": [7.92, 1.11, -0.02], "O26": [2.72, 5.5, 10.79], "O34": [9.67, 0.64, 10.43], "O35": [3.48, 1.2, 0.23], "O39": [9.04, 4.53, 2.33], "O47": [10.33, 4.85, 0.11], "O48": [4.19, 7.64, 10.03], "O49": [6.01, 2.27, 9.78], "O50": [2.83, 9.85, 9.6], "O57": [0.53, 8.68, 10.02], "O58": [9.92, 2.38, 1.07], "O60": [0.8, 1.49, 0.27], "O66": [5.24, 0.45, 8.01], "O67": [4.83, 9.53, 8.03], "O68": [0.72, 11.34, 9.56], "O69": [-0.03, 0.45, 3.08], "Si73": [6.52, 2.19, 11.28], "Si82": [4.89, 0.97, 0.97], "Si83": [1.36, 10.07, 10.24], "Si89": [9.5, 1.0, 0.27], "Si97": [2.18, 2.0, 0.82], "Si104": [3.7, 8.72, 8.89], "Ge108": [-0.52, 0.48, 10.37]}}, {"charge": "−2", "unpaired_electrons": 0, "carriers": "on or beside the defect", "lowest_of_the_charges_tried_at_fermi_levels": "above 6.85 eV", "formation_energy_in_r2scan_ev": 15.73, "correction_included_in_hse06_ev": 1.56, "bonds_of_the_added_Ge": "O at 1.88, O at 2.01, O at 2.07, O at 2.09 Å", "unpaired_electrons_tried_in_either_method": [0, 2], "starts": {"HSE06": 1, "r²SCAN": 19}, "largest_force_ev_per_angstrom": 0.042, "relaxed_positions_of_atoms_that_moved_over_0.15_angstrom": {"O6": [5.7, 2.3, 0.6], "O7": [4.64, 0.87, 2.53], "O10": [11.56, 1.46, 8.57], "O19": [2.35, 3.5, 0.43], "O21": [7.88, 3.79, 0.15], "O22": [11.46, 9.82, 0.3], "O23": [7.91, 1.15, 0.14], "O24": [7.4, 6.66, 2.0], "O26": [2.7, 5.46, 10.83], "O34": [9.59, 1.25, 10.4], "O35": [3.44, 1.17, 0.21], "O39": [9.06, 4.65, 2.36], "O41": [9.82, -0.21, 1.06], "O42": [0.53, 4.21, 9.9], "O47": [10.29, 4.88, 0.1], "O48": [4.2, 7.57, 10.02], "O49": [6.1, 2.26, 9.77], "O50": [2.9, 9.82, 9.65], "O51": [0.61, 3.49, 7.41], "O52": [8.39, 6.17, 4.35], "O57": [0.61, 8.65, 10.01], "O58": [9.87, 2.45, 1.27], "O60": [0.72, 1.33, 0.29], "O64": [8.46, 7.99, 6.24], "O65": [1.37, 8.93, 2.33], "O66": [5.26, 0.44, 8.04], "O67": [4.84, 9.5, 8.01], "O68": [0.77, 11.31, 9.48], "O69": [0.04, 0.46, 3.05], "O71": [10.69, 9.49, 2.48], "Si73": [6.53, 2.2, 11.32], "Si82": [4.85, 0.98, 0.93], "Si83": [1.39, 10.09, 10.21], "Si85": [9.31, 3.92, 0.94], "Si87": [10.77, 10.81, 1.42], "Si89": [9.54, 1.19, 0.24], "Si91": [1.38, 4.56, 11.21], "Si96": [7.86, 5.47, 3.01], "Si97": [2.08, 1.92, 0.78], "Si104": [3.71, 8.69, 8.91], "Si106": [3.49, 6.8, 11.28], "Ge108": [-0.76, 0.34, 10.24]}}], "notes_on_the_results": {"warnings": ["HSE06 often shares a hole between two O in silica, as at five of our six sites of Al there, where spin resonance finds it on one."]}}